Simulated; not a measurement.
{"formula": "La3In2", "space_group": "P4/mbm", "property": "plasma frequency and Fermi velocity", "method": {"name": "r²SCAN", "program": "The DFT code and BoltzTraP2 26.3.1", "known_error": "In our tests on 28 metals, its plasma frequencies missed the measured ones by 13% in the median and were mostly too high, most of all in the magnets Fe and FeSn, at 1.7 and 2.6 times the measured."}, "notes": ["BoltzTraP2 interpolated the bands from 720 irreducible k-points. The sums over the Fermi surface are at 300 K, without spin–orbit coupling, averaged over magnetic domains. The plasma frequency is Drude's, unscreened. All electrons are taken to have one mean free path λ, which isn't calculated. Correlations that make electrons heavier are left out.", "These are the figures of the magnetic order that is given, and can change much with that order."], "caution": "The crystal's structure or ground state is in some doubt; see the notes after the results.", "values": {"plasma_frequency_eV": 2.49, "rms_fermi_velocity_1e5_m_per_s": 2.84, "resistivity_times_mean_free_path_1e-16_ohm_m2": 25.2, "lowest_plasma_frequency_eV": 2.34, "highest_plasma_frequency_eV": 2.57, "resistivity_times_mean_free_path_along_best_axis_1e-16_ohm_m2": 23.4, "resistivity_times_mean_free_path_along_worst_axis_1e-16_ohm_m2": 29.8}, "structure": {"cell": {"a": 8.454, "c": 4.797}, "sites": [["La", "2a", 0, 0, 0], ["La", "4h", 0.1724, 0.6724, 0.5], ["In", "4g", 0.3783, 0.8783, 0]], "relaxed_in": "r²SCAN", "starting_structure": "a calculated one from the Alexandria database"}, "ground_state": {"method": "r²SCAN", "program": "dft", "energy_above_hull_meV_per_atom": 45, "magnetic_order": "antiferromagnetic", "kind_of_order_is_decided_in_this_method": false}, "notes_on_the_results": {"notes": ["The plasma frequency is 2.57 eV in the ab plane and 2.34 along c, with a root mean square of 2.49. On their own k-mesh, these sums have 1.01 states per eV and atom at the Fermi level.", "The resistivity times λ is 23.4 × 10⁻¹⁶ Ω m² in the ab plane and 29.8 along c, with a harmonic mean of 25.2.", "The remaining notes are on the crystal's structure and ground state.", "Another structure of this formula, one from Alexandria in space group Immm, lies 27 meV per atom below the crystal.", "The magnetic order is undecided, since the lowest states are too close to rank with confidence. Only some starts reach its moments, and DFT often gives such a metal moments that the real one lacks, so this one's may not be real.", "In its magnetic order, a distortion shifts atoms by up to 0.03 Å, which is averaged out in the structure that is given."]}, "run_times": {"this_property": ["r²SCAN single point with band energies, 7 runs (10 atoms, 250 k-points, spin-polarised): from 53 s (bands at 52 k-points) to 5.8 min (bands at 720 k-points) on 16 vCPUs, summing to 23 min.", "BoltzTraP2, band interpolation and Boltzmann transport, 4 runs (10 atoms, 20 bands): from 5 s (125 irreducible k-points) to 9 s (720 irreducible k-points) on 4 vCPUs (AMD EPYC), summing to 27 s.", "Together these used 6.1 vCPU-hours."]}}